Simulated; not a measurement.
{"reaction": "[Cu(C₃H₄N₂)₂(H₂O)₃]²⁺ + e⁻ ⇌ [Cu(C₃H₄N₂)₂]⁺ + 3 H₂O", "what": "Reduction of Cu(II) with 2 × imidazole, at a net charge of +2, to Cu(I), with no proton", "ligand": {"name": "imidazole", "as_a_neutral_molecule": "C₃H₄N₂", "SMILES_without_its_movable_protons,_and_with_its_donors_numbered": "c1c[n-:1]c[n:2]1"}, "about": "An equilibrium in water at 25 °C and infinite dilution, of the sort that decides what wet etches, cleans and polishes dissolve and keep in solution. A complex here has one central atom, and is given in its lowest form found, with whatever number of bound waters that has. Ions and ligands are crossed to fill series, so many of these species would really precipitate, polymerise or react further, or form too slowly to be seen, and none of that is considered.", "series": ["Reduction of M(II) with 2 × imidazole, at a net charge of +2, to M(I), with no proton", "Reduction of Cu(II) with 2 × L, at a net charge of +2, to Cu(I), with no proton", "Reduction of Cu(II) with n × imidazole, at a net charge of +2, to Cu(I), with no proton", "Reduction of Cu(II) with 2 × imidazole, at a net charge of q, to Cu(I), with no proton"], "method": {"solvent": "There are two models of the water, both inside a continuum. The fuller one gives each solute 12 explicit outer waters, beyond any that are bound to its centre. The other has no outer waters. The continuum has no hydrogen bonds, and hydrates small or highly charged ions too weakly, so without outer waters a reaction that neutralises charge is often too favourable by many powers of ten.", "structures": "The learned potential OrbMol-v2, with a cheap continuum and corrections from DFT, searched the number of bound waters, the donors, the protons' places, the shape and the conformation. The lowest forms were then relaxed in B3LYP-D4 by PySCF, in C-PCM water with SMD's radii, with def2-SVP on H to F, def2-TZVP on heavier atoms (less the main groups' f functions), and diffuse functions on N, chalcogens and halogens. They were ranked by their free energy in ωB97M-V, the main method, less 8 kJ/mol for each bound water, which is our estimate of its gain from outer waters. The lowest was given outer waters, as were any close second and any likely form with one or two more bound waters, which may last only among outer ones. The lowest of those was then taken, by that method and the potential's vibrations, or by DFT's own where those were in doubt. It's used in every method. The model with no outer waters uses the form from which that cluster was begun, which needn't be its own lowest. Except under its clusters, a species is described below as it is with no outer waters.", "outer_waters": "The learned potential searched about 250 arrangements of the outer waters on that form, and B3LYP-D4 relaxed the whole of the likeliest cluster in which the solute keeps its protons and ligands. Its vibrations are from one-sided differences of DFT's forces, less the potential's estimate of their anharmonic error. A solute X has the chemical potential of X(H₂O)₁₂, less that of (H₂O)₁₂ at a twelfth of the liquid's concentration. One minimum so stands for the liquid's many arrangements. Bound waters may come off as it relaxes, which leaves more than 12 outer ones, and those further ones are subtracted at water's own chemical potential. The solute's conformation isn't searched again among the waters, so it may keep an inner hydrogen bond that they would really open. A free ligand, or an ion with only water's ligands, usually has the mean of two or three independent searches. Any CCSD(T) value with outer waters is ωB97M-V's, plus what CCSD(T) changes in the reaction without them, in which each proton is for this counted as H₃O⁺ less H₂O. There is none if a species has another form among the waters.", "free_energies": "All methods share the terms for nuclear motion: a rigid rotor with B3LYP-D4's unscaled harmonic vibrations, from differences of its forces, with Grimme's free-rotor entropy for modes under about 100 cm⁻¹. Small imaginary wavenumbers, which waters' nearly free turns often give, count as real. The terms include the spin's multiplicity and the symmetry number, which for a complex and its clusters is that of its donors on the nearest ideal polyhedron, halved if it's chiral and its ligand isn't. A linear complex has the whole molecule's, if that is larger. Other forms, conformers and orbital degeneracy aren't counted. Solutes are at 1 mol/L, and water is the pure liquid.", "energies": "Final energies are single points by PySCF, in the def2-TZVPD basis with density fitting, in SMD's continuum of water at 25 °C, with SMD18's radii for Br and I and at least 2 Å for each metal. Elements past Kr have def2's scalar-relativistic core potentials, and there is no other relativity, no spin–orbit coupling and no counterpoise correction. The second continuum is C-PCM, with 1.2 times the van der Waals radii (1.32 Å for H, and at least 2.4 Å for metals) and no surface tensions. The values in a vacuum are on the same structures. There most ions with two or more negative charges don't bind their last electrons, which only the basis holds in. Open shells are unrestricted. Several fillings of the centre's open shell were tried where its levels lie close.", "water": "With outer waters, a water molecule's chemical potential is the step from (H₂O)₁₂ to (H₂O)₁₃, by the means of about 16 searches of each. Without them, it's that of one molecule in the continuum, at 55.34 mol/L.", "protons": "With outer waters, the proton's chemical potential is calculated, as the step from (H₂O)₁₂ to H⁺(H₂O)₁₂. Without them it isn't calculated: its hydration free energy is −1112.5 kJ/mol, which Tissandier and colleagues derived from measurements (as given by Kelly, Cramer and Truhlar, J. Phys. Chem. B 111, 408).", "electrons": "The electron is at the standard hydrogen electrode, with H₂ gas at 1 bar calculated in the same method.", "properties": "Charges, spins and Wiberg's bond orders are of ωB97M-V's orbitals in SMD, in intrinsic atomic orbitals that are built on the free atoms' Hartree–Fock orbitals. The frontier levels are that calculation's too, where the lowest empty one is often a diffuse state, and the dipole is about the centre of mass.", "tests": "Of 464 species that were searched again with twice the starts, 13 came out over 14 kJ/mol lower with outer waters, which is 2.5 powers of ten in a constant, and 13 as much higher. The largest fall was 25 kJ/mol. Of 925 searches of outer waters on ions that had several, 1 ended over 25 kJ/mol above their middle one, or the lower of two. Such a stray is left out, but wouldn't be noticed in a complex with a ligand, which nearly always has only one. In 189 reactions with no outer waters, ωB97M-V/def2-QZVPPD was 2.9 kJ/mol from the main method on average (4.2% of their free energies' mean size). In 189 reactions with no outer waters, ωB97M-V by Psi4 was 0.9 kJ/mol from the main method on average (1.3% of their free energies' mean size).", "runs": "The runs below include those on rival forms, whose warnings needn't apply to the forms that are used."}, "results": [{"model": "with 12 outer waters", "equation": "[Cu(C₃H₄N₂)₂(H₂O)₃]²⁺ + e⁻ ⇌ [Cu(C₃H₄N₂)₂]⁺ + 3 H₂O", "known_error": "Against 76 potentials that were measured, or follow from measured constants, ωB97M-V's values with 12 outer waters were 0.20 V off on average (34% of their mean size), with a mean error of +0.12. The other methods' average misses were: PBE0-D3(BJ) 0.19, r²SCAN-D4 0.31, CCSD(T) 0.08 (on 12). Between like-charged cases that differ only in the ion or the ligand, the 104 changes were off by 35% of their measured mean size, and 96% of the 83 of 0.2 V or more had the right sign. Within one oxidation state, the 46 changes were off by 14% of their measured mean size, and 100% of the 35 of 0.2 V or more had the right sign. The check of ωB97M-V, whose marks were 0.3 V, 50% and 85%, was passed. For the 13 with this case's charges, the mean error was +0.08, with a standard deviation of 0.17. For the 12 with this ion, the mean error was −0.09, with a standard deviation of 0.09. For the 2 with this ligand, the mean error was −0.08.", "scatter": "Independent searches of one solute's outer waters scatter by about 6 kJ/mol, which here is a standard deviation of about 0.08 in the value.", "standard potential against the hydrogen electrode, in V": {"ωB97M-V": 0.25, "PBE0-D3(BJ)": 0.43, "r²SCAN-D4": 0.14}, "agreement": "The 3 methods agree in sign, and span 0.29, or 116% of ωB97M-V's value. They share the structures and the model of the water, whose errors aren't in that spread."}, {"model": "with no outer waters", "equation": "[Cu(C₃H₄N₂)₂(H₂O)₄]²⁺ + e⁻ ⇌ [Cu(C₃H₄N₂)₂]⁺ + 4 H₂O", "known_error": "Against 76 potentials that were measured, or follow from measured constants, ωB97M-V's values with no outer waters were 0.47 V off on average (83% of their mean size), with a mean error of +0.43. The other methods' average misses were: PBE0-D3(BJ) 0.36, r²SCAN-D4 0.27, LC-ωPBE-D3(BJ) 0.44, CCSD(T) 0.29 (on 12). Between like-charged cases that differ only in the ion or the ligand, the 104 changes were off by 29% of their measured mean size, and 99% of the 83 of 0.2 V or more had the right sign. Within one oxidation state, the 46 changes were off by 18% of their measured mean size, and 100% of the 35 of 0.2 V or more had the right sign. The check of ωB97M-V, whose marks were 0.3 V, 50% and 85%, was missed. For the 13 with this case's charges, the mean error was +0.54, with a standard deviation of 0.17. For the 12 with this ion, the mean error was +0.38, with a standard deviation of 0.18. For the 2 with this ligand, the mean error was +0.56.", "standard potential against the hydrogen electrode, in V": {"ωB97M-V": 0.92, "PBE0-D3(BJ)": 0.8, "r²SCAN-D4": 0.59, "LC-ωPBE-D3(BJ)": 1.02}, "agreement": "The 4 methods agree in sign, and span 0.43, or 47% of ωB97M-V's value. They share the structures and the model of the water, whose errors aren't in that spread.", "in_another_continuum": {"ωB97M-V in C-PCM": 1.02}}], "free_energy's_parts_kJ_per_mol, with H₂ as the reductant": {"ωB97M-V energy in a vacuum": 726.0, "ωB97M-V SMD solvation": 429.7, "the protons' cited hydration": -1112.5, "B3LYP-D4 nuclear motion, with spin and symmetry": -132.2, "total with no outer waters": -89.0, "ωB97M-V change to the model with outer waters": 65.4, "total with 12 outer waters": -23.6}, "species": [{"species": "[Cu(C₃H₄N₂)₂(H₂O)₄]²⁺", "spin": "doublet", "spins_tried": ["doublet"], "ωB97M-V_⟨S²⟩": 0.752, "coordination_number": 6, "shape": "octahedral", "opposite_each_other": ["H₂O and H₂O", "H₂O and ring N of C₃H₄N₂", "H₂O and ring N of C₃H₄N₂"], "bonds_to_the_centre": [{"donor": "ring N of C₃H₄N₂", "B3LYP-D4_lengths_Å": [1.987, 1.989], "ωB97M-V_bond_orders": [0.26, 0.26]}, {"donor": "H₂O", "B3LYP-D4_lengths_Å": [2.067, 2.076, 2.398, 2.425], "ωB97M-V_bond_orders": [0.15, 0.15, 0.06, 0.05]}], "ωB97M-V_charges_e": {"Cu": 1.39, "C₃H₄N₂, on average": 0.17, "H₂O, on average": 0.07}, "ωB97M-V_spin_on_the_centre": 0.75, "the_ligands'_movable_protons_are_on": {"ring N": 2}, "most_positive_proton": {"on": "O", "ωB97M-V_charge_e": 0.436, "B3LYP-D4_bond_length_Å": 0.972}, "ωB97M-V_levels_eV": {"highest filled": -9.327, "lowest empty": -0.547}, "ωB97M-V_dipole_D": 3.56, "ωB97M-V_SMD_solvation_energy_kJ_per_mol": -749.3, "B3LYP-D4_zero_point_energy_kJ_per_mol": 641.2, "symmetry_number": 2, "searched": {"relaxations by the learned potential": 440, "constitutions ranked by DFT": 22, "forms that DFT began to relax": 9}, "other_forms": [{"form": "[Cu(C₃H₄N₂)₂(H₂O)₃]²⁺", "spin": "doublet", "shape": "square pyramidal", "donors": {"ring N of C₃H₄N₂": 2, "H₂O": 3}, "the_ligands'_movable_protons_are_on": {"ring N": 2}, "free_energy_above_it_with_no_outer_waters_kJ_per_mol": {"ωB97M-V": 0.7, "PBE0-D3(BJ)": -2.5, "r²SCAN-D4": -0.4, "LC-ωPBE-D3(BJ)": -5.3}}], "B3LYP-D4_harmonic_wavenumbers_cm⁻¹": "28 41 46 52 62 74 80 94 98 114 119 127 147 160 162 166 174 182 198 203 226 227 265 281 300 328 352 374 386 480 503 620 622 628 648 659 664 689 691 760 761 857 864 891 892 932 933 961 965 1075 1077 1100 1102 1140 1142 1204 1207 1283 1284 1377 1379 1458 1461 1538 1543 1579 1580 1580 1582 1585 1586 3275 3277 3288 3291 3294 3296 3594 3598 3738 3742 3767 3768 3813 3817 3845 3846", "B3LYP-D4_atoms_Å": "Cu 0.000 0.000 0.000; C 2.671 1.539 2.808; C 1.938 1.615 1.651; N 1.220 0.444 1.506; C 1.511 -0.327 2.547; N 2.386 0.306 3.352; H 3.355 2.238 3.282; H 1.879 2.420 0.924; H 1.115 -1.321 2.742; C 1.969 2.401 -2.786; C 0.884 2.075 -2.013; N 1.164 0.907 -1.332; C 2.389 0.531 -1.678; N 2.901 1.414 -2.557; H 2.155 3.230 -3.464; H -0.064 2.594 -1.899; H 2.918 -0.347 -1.318; O -1.302 -0.949 1.310; O -1.378 1.930 0.508; O 0.999 -2.158 -0.308; O -1.328 -0.500 -1.503; H 2.770 -0.071 4.216; H 3.826 1.354 -2.979; H -1.931 -0.299 1.668; H -1.850 -1.633 0.892; H -0.812 2.658 0.809; H -1.828 2.283 -0.274; H 0.413 -2.785 -0.759; H 1.206 -2.586 0.538; H -1.203 0.007 -2.322; H -2.260 -0.371 -1.258", "its_clusters_with_outer_waters": [{"its_form_in_this_cluster": {"form": "[Cu(C₃H₄N₂)₂(H₂O)₃]²⁺", "spin": "doublet", "shape": "square pyramidal", "donors": {"ring N of C₃H₄N₂": 2, "H₂O": 3}, "the_ligands'_movable_protons_are_on": {"ring N": 2}}, "hydrogen_bonds_given_to_the_outer_waters": 6, "hydrogen_bonds_taken_from_them": 2, "ωB97M-V_charge_on_them_e": 0.38, "B3LYP-D4_bonds_to_the_centre_Å": {"ring N of C₃H₄N₂": [1.982, 1.992], "H₂O": [2.007, 2.038, 2.302]}, "ωB97M-V_chemical_potential_less_that_with_no_outer_waters_kJ_per_mol": -14.8}], "the_first_cluster's_B3LYP-D4_atoms_Å": "Cu 0.000 0.000 0.000; C 2.593 2.164 2.424; C 1.778 2.012 1.330; N 1.272 0.726 1.335; C 1.778 0.113 2.402; N 2.579 0.953 3.080; H 3.173 3.010 2.781; H 1.524 2.726 0.552; H 1.584 -0.914 2.699; C 1.678 1.792 -3.379; C 0.624 1.513 -2.547; N 1.079 0.721 -1.511; C 2.377 0.522 -1.707; N 2.769 1.156 -2.828; H 1.747 2.374 -4.294; H -0.414 1.821 -2.622; H 3.041 -0.054 -1.069; O -0.833 -1.170 1.446; O -1.542 1.701 0.161; O 0.482 -3.328 -1.156; O -1.120 -1.018 -1.317; H 3.099 0.721 3.947; H 3.716 1.156 -3.203; H -1.045 -0.687 2.295; H -1.635 -1.710 1.218; H -1.460 2.114 1.051; H -2.438 1.333 0.133; H -0.074 -2.521 -1.221; H 0.702 -3.394 -0.193; H -1.020 -0.906 -2.301; H -2.105 -1.027 -1.160; O -3.791 -1.161 -1.122; H -3.796 -1.805 -1.863; H -3.770 -1.720 -0.316; O 1.420 -1.551 -4.793; H 1.480 -2.150 -5.552; H 1.904 -2.013 -4.059; O 4.032 0.388 5.443; H 4.621 -0.380 5.371; H 3.477 0.195 6.215; O 0.790 -3.481 1.571; H 0.266 -2.659 1.683; H 0.140 -4.214 1.666; O -1.088 2.731 2.704; H -0.159 3.016 2.736; H -1.598 3.470 3.070; O 2.658 -2.749 -2.682; H 1.899 -3.004 -2.097; H 3.087 -3.584 -2.920; O -2.050 -4.503 -1.022; H -1.107 -4.234 -1.116; H -2.486 -4.080 -1.796; O -3.085 -2.972 -3.158; H -2.382 -2.408 -3.555; H -3.573 -3.349 -3.905; O -2.936 -2.784 0.918; H -3.283 -3.265 1.684; H -2.625 -3.475 0.275; O -1.111 -1.140 -3.975; H -0.190 -1.304 -4.318; H -1.436 -0.363 -4.455; O -1.336 0.165 3.698; H -1.290 1.112 3.429; H -2.239 0.036 4.024; O -1.007 -5.635 1.527; H -1.650 -5.704 2.249; H -1.543 -5.449 0.735"}, {"species": "[Cu(C₃H₄N₂)₂]⁺", "spin": "singlet", "coordination_number": 2, "shape": "linear", "bonds_to_the_centre": [{"donor": "ring N of C₃H₄N₂", "B3LYP-D4_lengths_Å": [1.889, 1.889], "ωB97M-V_bond_orders": [0.28, 0.28]}], "ωB97M-V_charges_e": {"Cu": 0.68, "C₃H₄N₂, on average": 0.16}, "the_ligands'_movable_protons_are_on": {"ring N": 2}, "most_positive_proton": {"on": "N", "ωB97M-V_charge_e": 0.377, "B3LYP-D4_bond_length_Å": 1.019}, "ωB97M-V_levels_eV": {"highest filled": -9.332, "lowest empty": 0.9}, "ωB97M-V_dipole_D": 2.74, "ωB97M-V_SMD_solvation_energy_kJ_per_mol": -196.4, "B3LYP-D4_zero_point_energy_kJ_per_mol": 385.9, "symmetry_number": 2, "searched": {"relaxations by the learned potential": 440, "constitutions ranked by DFT": 12, "forms that DFT began to relax": 8}, "other_forms": [{"form": "[Cu(C₃H₄N₂)₂(H₂O)]⁺", "spin": "singlet", "shape": "T-shaped", "donors": {"ring N of C₃H₄N₂": 2, "H₂O": 1}, "the_ligands'_movable_protons_are_on": {"ring N": 2}, "free_energy_above_it_with_no_outer_waters_kJ_per_mol": {"ωB97M-V": 11.2, "PBE0-D3(BJ)": 12.8, "r²SCAN-D4": 7.4, "LC-ωPBE-D3(BJ)": 14.1}}], "B3LYP-D4_harmonic_wavenumbers_cm⁻¹": "9 38 40 134 135 212 224 224 367 617 620 651 655 682 686 762 764 856 859 892 894 932 932 967 970 1078 1079 1100 1100 1138 1139 1203 1204 1281 1281 1367 1367 1458 1458 1537 1538 1579 1579 3274 3274 3285 3285 3294 3294 3596 3597", "B3LYP-D4_atoms_Å": "Cu 0.000 0.000 0.000; C 1.483 1.772 -3.363; C 0.452 1.410 -2.535; N 0.972 0.717 -1.453; C 2.292 0.662 -1.627; N 2.628 1.290 -2.769; H 1.502 2.317 -4.303; H -0.613 1.598 -2.640; H 3.011 0.188 -0.962; C -2.048 -0.885 3.416; C -1.337 -0.031 2.613; N -0.982 -0.702 1.453; C -1.470 -1.938 1.557; N -2.117 -2.076 2.728; H -2.498 -0.754 4.396; H -1.060 1.005 2.787; H -1.373 -2.732 0.820; H -2.580 -2.926 3.046; H 3.576 1.389 -3.128", "forms_compared_with_outer_waters": {"about": "Each is from its own search, and as DFT left it. Their free energies are by ωB97M-V and the learned potential's vibrations, and are unsure by about 10 kJ/mol. ", "forms": [{"form": "[Cu(C₃H₄N₂)₂]⁺", "spin": "singlet", "shape": "linear", "donors": {"ring N of C₃H₄N₂": 2}, "the_ligands'_movable_protons_are_on": {"ring N": 2}, "free_energy_kJ_per_mol": 0}, {"form": "[Cu(C₃H₄N₂)₂(H₂O)]⁺", "spin": "singlet", "shape": "T-shaped", "donors": {"ring N of C₃H₄N₂": 2, "H₂O": 1}, "the_ligands'_movable_protons_are_on": {"ring N": 2}, "free_energy_kJ_per_mol": 1}]}, "its_clusters_with_outer_waters": [{"hydrogen_bonds_given_to_the_outer_waters": 2, "hydrogen_bonds_taken_from_them": 0, "ωB97M-V_charge_on_them_e": 0.14, "B3LYP-D4_bonds_to_the_centre_Å": {"ring N of C₃H₄N₂": [1.887, 1.89]}, "ωB97M-V_chemical_potential_less_that_with_no_outer_waters_kJ_per_mol": 7.4}], "the_first_cluster's_B3LYP-D4_atoms_Å": "Cu 0.000 0.000 0.000; C 2.321 2.025 -2.683; C 1.166 1.894 -1.953; N 1.194 0.675 -1.295; C 2.345 0.088 -1.628; N 3.044 0.876 -2.462; H 2.682 2.822 -3.328; H 0.330 2.582 -1.856; H 2.693 -0.880 -1.278; C -1.880 -1.018 3.463; C -1.568 -0.086 2.504; N -1.010 -0.739 1.416; C -0.994 -2.038 1.720; N -1.511 -2.238 2.942; H -2.323 -0.919 4.450; H -1.701 0.992 2.522; H -0.603 -2.835 1.094; H -1.503 -3.158 3.417; H 3.984 0.640 -2.822; O 5.596 -0.166 -2.976; H 6.316 0.039 -3.591; H 5.387 -1.129 -3.098; O -0.724 -4.704 3.963; H -0.103 -4.371 4.658; H -1.152 -5.511 4.330; O 3.099 -2.680 4.177; H 2.818 -1.943 3.581; H 3.821 -2.314 4.709; O 2.218 -0.769 2.426; H 1.389 -0.328 2.667; H 2.795 -0.066 2.022; O 4.575 -2.978 -0.284; H 3.640 -2.992 0.070; H 5.044 -3.695 0.167; O 0.940 -5.077 1.793; H 0.420 -5.545 1.122; H 0.320 -4.963 2.556; O 1.074 -3.654 5.733; H 1.801 -3.255 5.191; H 0.706 -2.917 6.244; O 4.888 -2.786 -3.002; H 4.724 -2.922 -2.036; H 4.033 -2.942 -3.430; O 5.622 -0.406 -0.151; H 5.278 -1.330 -0.140; H 5.703 -0.198 -1.106; O 3.840 1.068 1.274; H 4.477 0.565 0.700; H 3.325 1.615 0.662; O 2.063 -2.838 0.580; H 1.662 -3.611 1.042; H 2.041 -2.100 1.231; O -1.921 -6.993 4.990; H -1.854 -7.752 4.388; H -2.874 -6.886 5.138"}], "run_times": ["a search by a learned potential (OrbMol-v2, with a cheap continuum), with single points and forces by B3LYP-D4 in C-PCM water in PySCF, 4 runs (25 to 31 atoms): 355 to 810 s each on 16 vCPUs (AMD EPYC, Intel Xeon).", "relaxation of the likeliest forms by B3LYP-D4 in C-PCM water, in PySCF (31 atoms): 1,842 s on 16 vCPUs (AMD EPYC).", "a search by a learned potential (OrbMol-v2, with a cheap continuum), with single points by B3LYP-D4 in C-PCM water in PySCF (3 atoms): 18 s on 8 vCPUs (AMD EPYC).", "relaxation of the likeliest forms by B3LYP-D4 in C-PCM water, in PySCF (3 atoms): 17 s on 4 vCPUs (AMD EPYC).", "vibrations by B3LYP-D4 in C-PCM water, in PySCF, 2 runs (2 to 3 atoms): 5 to 7 s each on 4 vCPUs (AMD EPYC).", "def2-TZVPD single points in PySCF, in four functionals in SMD water, and in ωB97M-V also in C-PCM and a vacuum, 6 runs (2 to 25 atoms): 5 to 1,949 s each on 4 vCPUs (AMD EPYC, Intel Xeon).", "def2-TZVPD single points in PySCF, in four functionals in SMD water, and in ωB97M-V also in C-PCM and a vacuum, 3 runs (28 to 31 atoms): 1,145 to 1,803 s each on 8 vCPUs (AMD EPYC, Intel Xeon).", "vibrations by B3LYP-D4 in C-PCM water, in PySCF, 2 runs (28 to 31 atoms): 1,214 to 1,422 s each on 32 vCPUs (AMD EPYC, Intel Xeon).", "a search of outer waters by a learned potential (OrbMol-v2, with a cheap continuum), 5 runs (55 to 67 atoms): 658 to 1,324 s each on 32 vCPUs (AMD EPYC, Intel Xeon).", "relaxation with outer waters by B3LYP-D4 in C-PCM water, in PySCF, 2 runs (64 to 67 atoms): 1,359 to 3,254 s each on 32 vCPUs (AMD EPYC).", "def2-TZVPD single points in PySCF, in three functionals in SMD water, 5 runs (55 to 67 atoms): 935 to 2,511 s each on 32 vCPUs (AMD EPYC, Intel Xeon).", "vibrations with outer waters by B3LYP-D4 in C-PCM water, in PySCF, 8 runs (55 to 67 atoms): 2,391 to 3,716 s each on 32 vCPUs (AMD EPYC, Intel Xeon).", "relaxation of the likeliest forms by B3LYP-D4 in C-PCM water, in PySCF, 2 runs (22 to 25 atoms): 258 to 682 s each on 8 vCPUs (AMD EPYC).", "vibrations by B3LYP-D4 in C-PCM water, in PySCF, 2 runs (19 to 22 atoms): 262 to 478 s each on 16 vCPUs (AMD EPYC).", "a search for forms with more bound waters by a learned potential (OrbMol-v2, with a cheap continuum), with single points by B3LYP-D4 in C-PCM water in PySCF (25 atoms): 69 s on 8 vCPUs (Intel Xeon).", "relaxation with outer waters by B3LYP-D4 in C-PCM water, in PySCF, 3 runs (55 to 61 atoms): 1,235 to 1,653 s each on 16 vCPUs (AMD EPYC).", "relaxation by B3LYP-D4 in C-PCM water, in PySCF (2 atoms): 17 s on 4 vCPUs (AMD EPYC)."]}